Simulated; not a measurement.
{"formula": "C4H3CuI2N2", "space_group": "P2_12_12_1", "property": "Bader charges", "method": {"name": "r²SCAN+rVV10, with Bader's analysis of the density", "program": "our DFT code", "known_error": "In our tests on over 100 crystals, our DFT code's and VASP's mean charges of an element differed by 0.01 e in the median, and by about 0.3 e at most, in perchlorates, where our DFT code's match a calculation with all the electrons."}, "notes": ["Sites are numbered by element in the order of the structure's list, and are given only where an element's atoms differ by 0.05 e or more.", "A Bader charge is not an oxidation state: in a salt it's usually smaller, and in an alloy it also counts how the atoms share the space.", "Our own script averages the atoms' charges, and gives any maximum of the density on a bond between two like atoms of a non-metal or metalloid to those atoms.", "The values leave out spin–orbit coupling.", "The remaining notes are on the crystal's structure and ground state.", "Another structure of this formula may hold other molecules, as an isomer does, and then isn't a form of the same compound.", "r²SCAN binds monovalent Cu in halides too weakly against divalent Cu and the metal, by 0.3 to 0.5 eV for each Cu atom in our tests against measurement. So it makes the real CuCl, CuBr and CuI unstable, and halides with less Cu too stable.", "r²SCAN+rVV10 puts Cu's and Ag's filled d levels too high, so such a compound's gap is typically 0.6 to 1.1 eV too narrow, and can close."], "caution": "The crystal's structure or ground state is in some doubt; see the notes after the results.", "values": {"mean_charges_e": {"Cu": 0.46, "C": 0.51, "N": -1.28, "H": 0.11, "I": -0.14}, "charges_of_unlike_sites_e": {"C1": 0.51, "C2": 0.56, "C3": 0.42, "C4": 0.56, "I1": 0.14, "I2": -0.42}, "mean_basin_volumes_Å3": {"Cu": 14.4, "C": 10.2, "N": 15.2, "H": 6.2, "I": 42.9}}, "structure": {"cell": {"a": 4.064, "b": 10.782, "c": 17.498}, "sites": [["Cu", "4a", 0.1599, 0.2206, 0.0474], ["C", "4a", 0.0011, 0.5766, 0.315], ["C", "4a", 0.0361, 0.4713, 0.2704], ["C", "4a", 0.2189, 0.8563, 0.1395], ["C", "4a", 0.2541, 0.9599, 0.0927], ["N", "4a", 0.0728, 0.8604, 0.2068], ["N", "4a", 0.1403, 0.0704, 0.1156], ["H", "4a", 0.0854, 0.6668, 0.2956], ["H", "4a", 0.1543, 0.476, 0.2149], ["H", "4a", 0.1296, 0.045, 0.5369], ["I", "4a", 0.0949, 0.3174, 0.6043], ["I", "4a", 0.1536, 0.1402, 0.9082]], "relaxed_in": "r²SCAN+rVV10", "starting_structure": "a measured one from the Crystallography Open Database"}, "ground_state": {"method": "r²SCAN+rVV10", "program": "our DFT code", "energy_above_hull_meV_per_atom": 299, "magnetic_order": "none"}, "notes_on_the_results": {"notes": ["The remaining notes are on the crystal's structure and ground state.", "Its volume ends 6% smaller than in the measured structure from which it began. The calculation leaves out thermal and zero-point expansion.", "Another structure of this formula, a measured one (COD 4313430) in space group P2_1/c, lies 15 meV per atom below the crystal."]}, "run_times": {"this_property": ["Our DFT code, r²SCAN+rVV10 single point with Bader charges (48 atoms, 60 k-points): 59 s on 16 vCPUs (AMD EPYC)."]}}